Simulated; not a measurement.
{"formula": "FePd6Bi", "space_group": "Fm-3m", "property": "magnetic ground state among collinear orders", "method": {"name": "r²SCAN", "program": "dft", "known_error": "On metals of V to Ni other than oxides and halides in our tests, it told rightly whether a magnet has a net moment or is an antiferromagnet in 82 of 96, made strong magnets' net moments 14% too large on average, and gave moments to 13 of 22 that have no magnetic order. Its competing phases and elements may have used any of our builds. Put on one zero, their energies agreed within 0.13 meV per atom in nine of ten, but about one magnetic run in fifty ended in another state."}, "notes": ["The moments are spins alone, and a site's is that within a sphere whose radius is about 0.4 of its atom's shortest bond.", "The values with spin–orbit coupling rest on a further run, with no atom moved and the spins started along c. All the others leave it out.", "r²SCAN puts the magnetic metals Cr, Fe and Co too low in energy beside many of their compounds, so one that has been made can seem unstable, most of all where that element is among its competing phases.", "Plain r²SCAN's moments in the antiferromagnetic metals that we tested were about right where the measured ones are large, but 1 to 2 μB too high where those are about 2 μB or less. Plain r²SCAN also gives moments, small or large, to many metals that have no magnetic order."], "caution": "Some of these results are doubtful; see the notes after them.", "structure": {"cell": {"a": 7.967}, "sites": [["Fe", "4a", 0, 0, 0], ["Pd", "24d", 0, 0.25, 0.25], ["Bi", "4b", 0.5, 0.5, 0.5]], "relaxed_in": "r²SCAN", "starting_structure": "a calculated one, made by putting other elements into a structure from the Materials Project or the Crystallography Open Database and relaxing it with the learned potential PET-OMat"}, "values": {"magnetic_order": "antiferromagnetic", "kind_of_order_is_decided_in_this_method": true, "net_moment_μB_per_formula_unit": 0.0, "site_moments_μB": {"Fe": [3.61, -3.61], "Pd": [0.11, -0.11, 0.0]}, "with_spin_orbit": {"sizes_of_spin_moments_μB": {"Fe": 3.59}}, "without_it_on_the_same_k_points": {"sizes_of_spin_moments_μB": {"Fe": 3.59}}, "list_of_orders": [{"order": "the ground state's order (spins opposed in half of the Fe–Fe pairs at 5.63 Å)", "energy_meV_per_magnetic_atom": -64}, {"order": "spins opposed in 2/3 of the Fe–Fe pairs at 5.63 Å", "energy_meV_per_magnetic_atom": -47}, {"order": "parallel spins", "energy_meV_per_magnetic_atom": 0}, {"order": "no moments", "energy_meV_per_magnetic_atom": 2492}]}, "ground_state": {"method": "r²SCAN", "program": "dft", "energy_above_hull_meV_per_atom": 41}, "notes_on_the_results": {"notes": ["By their coarse meshes of k-points, the list's energies can be several meV off.", "Spins are opposed in half of the Fe–Fe pairs at 5.63 Å and in all at 7.97 Å. The spins form alternating (111) layers, 4.6 Å apart.", "This is the lowest state found from four collinear starts. The list's distances and energies, per Fe, are from rougher runs with fewer k-points, on the structure relaxed from parallel spins. With the two compared states relaxed and with the full k-points, this state lies 72 meV per Fe below parallel spins."]}}